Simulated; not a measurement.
{"formula": "C2H5O6P", "space_group": "P2_1/c", "property": "band gap", "method": {"name": "HSE06, without phonons or spin–orbit coupling, but for the values that name the coupling", "program": "dft", "known_error": "In our tests on crystals of molecules or rare-gas atoms, HSE06's gap was 2 to 4.6 eV narrower than our G₀W₀'s and 3.8 narrower than one measured band gap, though 0.3 above one edge of absorption."}, "notes": ["HSE06's band edges were sought on its k-mesh, at points where the ground state's bands lie at or near their edges, and where its own levels pointed to a narrower gap. So a place that symmetry doesn't fix is usually taken from those bands, and is only rough.", "Coordinates of k are in the reciprocal axes of the conventional cell."], "structure": {"cell": {"a": 14.605, "b": 4.647, "c": 8.045, "beta": 104.58}, "sites": [["C", "4e", 0.1166, 0.1658, 0.1103], ["C", "4e", 0.2074, 0.1737, 0.6834], ["H", "4e", 0.0164, 0.6888, 0.4145], ["H", "4e", 0.2008, -0.0392, 0.6238], ["H", "4e", 0.218, 0.1427, 0.8215], ["H", "4e", 0.3487, 0.7085, 1.0079], ["H", "4e", 0.4889, 0.2103, 0.855], ["P", "4e", 0.3632, 0.0182, 0.2781], ["O", "4e", 0.0439, 0.2113, 0.6483], ["O", "4e", 0.1129, 0.5507, 0.5216], ["O", "4e", 0.2841, 0.1804, 0.1409], ["O", "4e", 0.3084, 0.6338, 0.8942], ["O", "4e", 0.4111, 0.6779, 0.6786], ["O", "4e", 0.4306, 0.2363, 0.3934]], "relaxed_in": "r²SCAN+rVV10", "starting_structure": "a measured one from the Crystallography Open Database"}, "values": {"band_gap_eV": 7.08, "gap_type": "direct", "valence_top_at": "near k = (0.08, 0.47, 0)", "conduction_bottom_at": "near k = (0.08, 0.47, 0)", "least_direct_gap_eV": 7.08, "band_gap_with_spin_orbit_eV": 7.08}, "ground_state": {"method": "r²SCAN+rVV10", "program": "dft", "energy_above_hull_meV_per_atom": 102, "band_gap_eV": 5.73, "magnetic_order": "none"}, "notes_on_the_results": {"notes": ["The conduction bands are as low at the zone-boundary point k = (0.5, 0.5, 0), to within 0.01 eV.", "Spin–orbit coupling doesn't change the gap in r²SCAN on this structure, and so is taken not to change HSE06's.", "The remaining notes are on the crystal's structure and ground state.", "Its volume ends 7% smaller than in the measured structure from which it began. The calculation leaves out thermal and zero-point expansion."]}, "run_times": {"this_property": ["HSE06 single point with band energies (56 atoms, 12 k-points, bands at 8 k-points): 21 s on 16 vCPUs (AMD EPYC).", "r²SCAN single point, 2 runs (56 atoms): 4 s (18 k-points) and 22 s (80 k-points) on 16 vCPUs.", "r²SCAN single point with band energies, 3 runs (56 atoms, 18 k-points): from 5 s (bands at 8 k-points) to 15 s (bands at 54 k-points) on 16 vCPUs (AMD EPYC), summing to 32 s.", "r²SCAN+SOC single point with band energies (56 atoms, 18 k-points, with a search for the band edges over many further k-points): 23 s on 16 vCPUs (AMD EPYC).", "Together these used 27 vCPU-minutes.", "Of these, the runs added for a study of the band edges with spin–orbit coupling (methods run: r²SCAN, r²SCAN+SOC) used 22 vCPU-minutes.", "A calculation may also rest on runs that weren't added for it."]}}